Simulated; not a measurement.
{"formula": "NaPt5Ge2", "space_group": "Immm", "property": "relaxed structure and formation energy", "method": {"name": "r²SCAN", "program": "our DFT code", "known_error": "On alloys and other crystals with few anions or none in our tests, it missed measured formation enthalpies by 0.05 eV per atom and volumes by 1.5% on average. Its competing phases and elements may have used any of our builds. Put on one zero, their energies agreed within 0.13 meV per atom in nine of ten, but about one magnetic run in fifty ended in another state."}, "notes": ["A learned potential took the relaxation's first steps, and DFT finished it. No distortion of lower symmetry was looked for, except any that an order of spins or orbitals brings, so the crystal may be unstable against one.", "The values with spin–orbit coupling rest on a further run, with no atom moved. All the others leave it out. In our tests on six compounds, our DFT code and VASP differed by 0.01 eV per atom on average in the coupling's effect on the formation energy.", "The hull is built from a list of measured and predicted phases of these elements, in the same method. Most of those were relaxed by a learned potential and then loosely by DFT, which in a few left the potential's cell as it was.", "In our tests the cohesive energies of 22 transition metals missed by 0.4 eV per atom on average, and a compound carries its elements' errors in proportion.", "The states at the Fermi level are averaged over about 0.1 eV.", "A label such as Pt1 counts that element's sites, in the structure's order.", "The formation energy is relative to bcc Na, fcc Pt and diamond Ge.", "Our list of phases has no other structure of this formula, so none was compared."], "structure": {"cell": {"a": 3.868, "b": 7.214, "c": 9.782}, "sites": [["Na", "2a", 0, 0, 0], ["Pt", "2d", 0.5, 0, 0.5], ["Pt", "8l", 0, 0.1971, 0.3538], ["Ge", "4j", 0.5, 0, 0.2473]], "relaxed_in": "r²SCAN", "before_relaxation": {"source": "a calculated one from the Alexandria database", "space_group": "Immm", "cell": {"a": 3.889, "b": 7.29, "c": 9.891}, "sites": [["Na", "2a", 0, 0, 0], ["Pt", "2d", 0.5, 0, 0.5], ["Pt", "8l", 0, 0.1969, 0.3541], ["Ge", "4j", 0.5, 0, 0.2465]]}}, "values": {"formation_energy_eV_per_atom": -0.449, "energy_above_hull_meV_per_atom": 11, "cohesive_energy_eV_per_atom": 5.1, "band_gap_eV": 0.0, "states_at_fermi_level_per_eV_per_atom": 0.32, "unenhanced_sommerfeld_coefficient_mJ_per_K2_per_mol_of_atoms": 0.75, "density_g_per_cm3": 13.91, "volume_Å3_per_atom": 17.06, "magnetic_order": "none", "formation_energy_with_spin_orbit_eV_per_atom": -0.413, "band_gap_with_spin_orbit_eV": 0.0, "states_at_fermi_level_with_spin_orbit_per_eV_per_atom": 0.32, "dimensions_of_bonding": 3, "is_polar": false, "nearest_neighbours_Å": {"Pt–Ge": 2.4, "Na–Ge": 3.1}, "neighbours": {"Na": "4 Ge at 3.10 Å and 10 Pt (8 at 3.25 and 2 at 3.61 Å)", "Pt1": "2 Ge at 2.47 Å (180° apart), 8 Pt at 2.79 Å and 2 Na at 3.61 Å", "Pt2": "3 Ge (1 at 2.40 and 2 at 2.62 Å), 6 Pt at 2.79 to 2.91 Å and 2 Na at 3.25 Å", "Ge": "7 Pt (2 at 2.40, 1 at 2.47 and 4 at 2.62 Å) and 2 Na at 3.10 Å"}, "shortest_distances_of_other_pairs_Å": {"Na–Na": 3.87, "Ge–Ge": 3.87}, "lowest_mixture_of_other_formulas": [{"formula": "Pt2Ge", "space_group": "I4/mmm", "share_of_atoms": 0.375, "formation_energy_eV_per_atom": -0.428, "structure_is_by_analogy": true}, {"formula": "NaPt5Ge3", "space_group": "Pnma", "share_of_atoms": 0.375, "formation_energy_eV_per_atom": -0.506, "structure_is_by_analogy": true}, {"formula": "NaPt2", "space_group": "Fd-3m", "share_of_atoms": 0.25, "formation_energy_eV_per_atom": -0.438, "structure_is_from": "the Materials Project"}], "energy_above_that_mixture_meV_per_atom": 11}, "notes_on_the_results": {"notes": ["The relaxed crystal is itself among the listed phases, one from Alexandria.", "No lower state came from starting with parallel spins."]}, "run_times": {"relaxation_and_ground_state": ["The learned potential PET-MAD, first guess at the structure, which DFT may not use (8 atoms): 16 s on 4 vCPUs (AMD EPYC).", "Our DFT code, r²SCAN single point, 5 runs (8 atoms): from 9 s (72 k-points, spin-polarised) to 22 s (640 k-points) on 4 vCPUs (Intel Xeon), summing to 68 s.", "Our DFT code, r²SCAN relaxation, 2 runs (8 atoms, 5 steps): 9 s (288 k-points) and 11 s (640 k-points) on 16 vCPUs (Intel Xeon).", "Our DFT code, r²SCAN single point with band energies (8 atoms, 320 k-points, bands at 286 k-points): 12 s on 16 vCPUs (Intel Xeon).", "Our DFT code, r²SCAN single point with density of states (8 atoms, 135 k-points, 1,080-point k-mesh for the density of states): 20 s on 4 vCPUs (Intel Xeon).", "Our DFT code, r²SCAN+SOC single point with density of states (8 atoms, 135 k-points, 1,080-point k-mesh for the density of states): 20 s on 16 vCPUs (Intel Xeon).", "Together these used 21 vCPU-minutes."]}}